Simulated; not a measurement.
{"material": "A free film of rhombohedral (R3) HfO2 with (111) faces, 2 layers of cations thick, at its crystal's own lattice, bare", "series": ["A free film of HfO2 with faces that come from the fluorite cube's {111}, 2 layers of cations thick, at its crystal's own lattice, bare. What changes is the phase and its face.", "A free film of rhombohedral (R3) HfO2 with (111) faces, at its crystal's own lattice, bare. What changes is the thickness."], "method": "Plane-wave PAW DFT in VASP 6.6.1, with static nuclei and a 600 eV cutoff, on a neutral periodic film of Hf8O16 with 14 Å of vacuum and a dipole correction. It was cut from the crystal's r²SCAN+rVV10 structure (indexed on a cell of 5.103, 5.103 and 5.103 Å at 88.7°, 88.7° and 88.7°), with a face of 7.132 × 7.132 Å at 60.0°. Energies are on a 1×2 k-mesh that is shifted off Γ. Levels are on a 2×2 one with Γ, which can miss a band's edge, and so are HSE06's energies, as differences from r²SCAN+rVV10's. One-shot HSE06 is HSE06's energy and levels on r²SCAN+rVV10's orbitals, without self-consistency. There is no vibrational energy, substrate or electrode. The learned potential PET-MAD, with an electrostatic term of ours, relaxed 474 arrangements of a face on 1 cut between the layers of cations, with the inside held, and then 41 whole films. With its steps, r²SCAN+rVV10 relaxed 4 structures, and this is the lowest. The others ended +0.00, +0.24 and +0.29 eV from it. One that only DFT keeps may have little or no barrier against leaving its phase. No larger cell was searched, and no other phase unless the film fell into it. Every atom was free, with no symmetry. The other functionals' values are single points on that structure and on its crystal's. By our own marks, a film keeps its phase if at most a twentieth of its middle layers' bonds break, as few are new, and as vectors they lie within 0.25 Å of the crystal's on average. A bond that moves by over 1.2 Å counts as broken.", "known_errors": ["r²SCAN+rVV10's bare surface energies, as means over Wulff shapes, against 17 measured on oxides, nearly all by calorimetry on powders: 28% off on average (our mark is 25%), and 7 are too large in size; the changes between them are 79% off (mark 50%), and 37 of 49 go the right way. This missed our marks. The measurements disagree too: monoclinic ZrO2 has 3.45 J/m² by its heat of solution (Radha et al., 2009), and 1.93 by that of adsorbing water (Drazin and Castro, 2015).", "r²SCAN+rVV10's shifts of the outer atoms, against 18 from diffraction on TiO2, Al2O3, MgO and ZnO: 64% off on average (our mark is 40%), and 12 are too large in size; 16 of 18 have the right sign. This missed our marks.", "The crystals' ionisation energies in HSE06, one-shot or self-consistent, against 9 from photoemission on oxides and GaN: 7% off on average (our mark is 10%), and 3 are too large in size; the changes between them are 71% off (mark 50%), and 24 of 27 go the right way. This missed our marks.", "A search with twice the effort, from another seed, found a lower form, by over 0.02 J/m², in 0 of 40 bare films that keep their phase. The largest gain was 0.00 J/m², or 0% of their mean surface energy.", "The records give the forms so found, but a film with no such start may have missed as much.", "In PBEsol, Quantum ESPRESSO's energies for each area differ from VASP's by 1.1% on average, in 82 of our bare films.", "On average over the 348 of our bare HfO2 films that had both, one-shot HSE06 differs from self-consistent HSE06 by 0.3% in the energy for each area, +0.05 eV (+0.6%) in the ionisation energy and +0.13 eV (+2.5%) in the gap.", "Another code, our DFT code, with its own PAW files, puts the polar, antipolar and tetragonal crystals' r²SCAN+rVV10 energies over the monoclinic's within 2.1 meV per cation of VASP's, and within 3.5%."], "doubts": ["Some of these results are doubtful; see the notes after them."], "thickness_at_the_crystal's_density_nm": 0.6, "r²SCAN+rVV10_phase": "Of the 31 bonds that its middle has as cut, it has broken 0, and it has made 4 new. As vectors they lie 0.46 Å from the crystal's. The coordination there is 6.9. So it has left its phase, as it was cut.", "energies": {"about": "The film's energy over that of its crystal, for the area of its two faces, so it's their mean.", "excess_energy_J_per_m2": {"r²SCAN+rVV10": 1.324, "r²SCAN": 1.105, "PBEsol": 1.031, "LDA": 1.241, "one-shot HSE06": 0.998, "HSE06": 0.994, "spread_as_percent_of_the_main_value": 25}, "the_compound's_usual_phase": "monoclinic (P2₁/c)", "the_film's_energy_over_that_phase's_crystal_meV_per_cation": {"r²SCAN+rVV10": 1099.2, "r²SCAN": 963.3, "PBEsol": 901.3, "LDA": 1035.6, "one-shot HSE06": 896.9, "HSE06": 894.4}, "its_own_crystal's_part_of_that_meV_per_cation": {"r²SCAN+rVV10": 189.1, "r²SCAN": 203.7, "PBEsol": 192.5, "LDA": 182.9, "one-shot HSE06": 211.0, "HSE06": 210.9}}, "r²SCAN+rVV10_stress": {"about": "The film's stress beyond its crystal's, as the mean of its two faces. It's positive where a face would shrink, and x is along the cell's first axis.", "excess_stress_N_per_m": {"xx": 5.83, "yy": 5.81, "xy": -0.01}}, "r²SCAN+rVV10_polarisation": {"the_crystal's_bound_charge_by_formal_charges": "1.14 e on each face of the cell (41 μC/cm²), positive on the top"}, "levels_eV": {"the_top's_vacuum_over_the_bottom's": {"r²SCAN+rVV10": 0.0, "r²SCAN": 0.0, "PBEsol": 0.0, "LDA": 0.0, "HSE06": 0.0}, "about_the_edges": "Against the vacuum beside each face. The film's own edges are its last filled and first empty levels, wherever in the film they lie.", "the_film's_own_edges": {"r²SCAN+rVV10": {"top": {"ionisation_energy": 7.25, "electron_affinity": 2.21}, "bottom": {"ionisation_energy": 7.25, "electron_affinity": 2.21}, "gap": 5.05}, "one-shot HSE06": {"top": {"ionisation_energy": 7.98, "electron_affinity": 1.66}, "bottom": {"ionisation_energy": 7.98, "electron_affinity": 1.66}, "gap": 6.31}, "HSE06": {"top": {"ionisation_energy": 7.92, "electron_affinity": 1.72}, "bottom": {"ionisation_energy": 7.92, "electron_affinity": 1.72}, "gap": 6.2}}}, "r²SCAN+rVV10_structure": {"about": "Coordinations are Hoppe's effective ones, with their weighted bond lengths. An anion's charge is Bader's, with its hydrogens'. A face's anions are those down to 1.2 Å under its outer layer of cations.", "space_group_within_0.05_A": "P3m1", "its_cut_leaves_two_like_faces": false, "the_crystal": {"coordination": 6.8, "bond_A": 2.134, "bader_charge_e": 2.67, "anions": ["4 O on 3 cations at 2.08 Å, -1.32 e", "4 O on 4 cations at 2.19 Å, -1.35 e"]}, "layers_of_cations_from_the_top": {"coordination": [6.9, 6.9], "bond_A": [2.174, 2.174], "bader_charge_e": [2.68, 2.68]}, "spacings_between_them_A": [2.825], "their_changes_from_the_crystal's_percent": [-6.3], "each_face's_anions_and_any_foreign_ones_inside": {"top": ["4 O on 3 cations at 2.20 Å, -1.35 e", "4 O on 4 cations at 2.16 Å, -1.33 e"], "bottom": ["4 O on 3 cations at 2.20 Å, -1.35 e", "4 O on 4 cations at 2.16 Å, -1.33 e"]}, "cell_A": [[7.132, 0.0, 0.0], [3.566, 6.176, 0.0], [0.0, 0.0, 18.4]], "fractional_positions": {"O": "0.9960 0.5021 0.6200; 0.5020 0.5022 0.6200; 0.5022 0.9958 0.6199; 0.0002 0.9998 0.6183; 0.6623 0.1690 0.5377; 0.1688 0.1690 0.5377; 0.1690 0.6621 0.5376; 0.6669 0.6665 0.5355; 0.3287 0.8358 0.4642; 0.8355 0.8359 0.4642; 0.8357 0.3286 0.4642; 0.3335 0.3332 0.4621; 0.9963 0.5020 0.3817; 0.5018 0.5020 0.3817; 0.5019 0.9962 0.3817; 0.0001 0.9999 0.3800", "Hf": "0.3348 0.8326 0.5775; 0.8328 0.8326 0.5775; 0.8327 0.3347 0.5775; 0.3334 0.3334 0.5762; 0.6680 0.1660 0.4240; 0.1661 0.1659 0.4240; 0.1660 0.6681 0.4239; 0.6666 0.6668 0.4227"}}, "notes_on_the_results": {"doubts": ["This film has left the phase that it was cut from, so its values are those of what it became, and its energy for each area isn't that phase's surface energy. "]}, "run_times": ["a crystal's r²SCAN+rVV10 relaxation in VASP, with steps from PET-MAD, 6 runs (12 atoms): 264 to 519 s each on 8 vCPUs (AMD EPYC).", "a search of the faces with the learned potential PET-MAD, 2 runs (24 atoms): 198 to 453 s each on 16 vCPUs (Intel Xeon).", "a film's r²SCAN+rVV10 relaxation in VASP, with steps from PET-MAD, 4 runs (24 atoms): 430 to 1,903 s each on 8 vCPUs (AMD EPYC).", "a film's single points in VASP, in r²SCAN+rVV10, r²SCAN, PBEsol and the LDA, with Bader's charges by critic2 (24 atoms): 458 s on 8 vCPUs (AMD EPYC).", "a film's one-shot HSE06 single point in VASP, after one in r²SCAN+rVV10 (24 atoms): 270 s on 16 vCPUs (Intel Xeon).", "a film's HSE06 single point in VASP, after one in r²SCAN+rVV10 (24 atoms): 1,154 s on 16 vCPUs (AMD EPYC).", "a crystal's single points in VASP, in r²SCAN+rVV10, r²SCAN, PBEsol and the LDA, with Bader's charges by critic2, 2 runs (12 atoms): 163 to 290 s each on 8 vCPUs (AMD EPYC).", "a crystal's one-shot HSE06 single point in VASP, after one in r²SCAN+rVV10, 3 runs (12 atoms): 122 to 170 s each on 8 vCPUs (AMD EPYC).", "a crystal's HSE06 single point in VASP, after one in r²SCAN+rVV10, 3 runs (12 atoms): 579 to 684 s each on 32 vCPUs (AMD EPYC, Intel Xeon).", "a crystal's r²SCAN+rVV10 relaxation in VASP, with steps from PET-MAD, 3 runs (12 to 24 atoms): 415 to 482 s each on 16 vCPUs (AMD EPYC).", "a crystal's single points in VASP, in r²SCAN+rVV10, r²SCAN, PBEsol and the LDA, with Bader's charges by critic2 (12 atoms): 176 s on 16 vCPUs (AMD EPYC)."]}